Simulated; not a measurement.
{"series": "WI3* → WI2* + I*, on the clean faces of conductors", "what_changes": "the face", "about": "These values are gathered from the members' own records, and the series may have further members that aren't given here. A pair of members is compared in the methods that have both. The methods disagree on it if two put it in opposite orders, each by more than any stated margin, and it's otherwise too close to tell if one is within that margin. Signs are counted likewise. A percentage is null where the mean size is within the margin. Agreement between methods doesn't show that they're right.", "quantities": [{"quantity": "the reaction's energy, in eV", "methods_and_checks": ["Plane-wave PAW DFT. rev-vdW-DF2 made the structures and vibrations, from starts that learned potentials proposed, and r²SCAN+rVV10, optB88-vdW and RPBE are single points on those structures. optB88-vdW is close kin to rev-vdW-DF2, so their agreement shows little, and RPBE has no dispersion, so it binds large fragments too weakly. A star marks what is adsorbed. Each fragment is alone in its cell on a clean face, where a film that grows is crowded and rough. Energies are electronic, with no zero-point energy unless they say so. Against 9 binding energies of H, O and small molecules on Ru, Rh and Ir, derived from measurements, the mean absolute error was 0.33 eV (29% of the mean size) in rev-vdW-DF2, 0.49 (43%) in r²SCAN+rVV10, 0.33 (29%) in optB88-vdW and 0.29 (25%) in RPBE. In rev-vdW-DF2, all of them were too strong. RPBE's error is mostly that of NH₃ and two alkanes, which it binds too weakly or not at all. In rev-vdW-DF2, 7 differences between them of over 0.2 eV (0.61 on average) were 25% off, and 100% had the right sign. So rev-vdW-DF2 missed our pass mark (0.2 eV and 25%, with differences under 50% off and 85% right in sign). Trends between faces are barely tested. No measured case had a halogen, a precursor or a large ligand, or was on Mo or a compound. In all 26 whole reactions that were checked against tabulated enthalpies (of metal halides, carbonyls and RuO₄), all four methods put the way from the gaseous precursor to the film too far uphill, by a mean 1.6 to 1.9 eV a molecule (47% to 57% of the mean size). Their spread doesn't show this error, and how it's shared among the steps is unknown."], "members": [{"member": "W(110)", "note": "WI3* is 0.40 eV higher in rev-vdW-DF2 in the lowest pose found with no bond past the usual limit. WI2* is 0.16 eV higher in rev-vdW-DF2 in the lowest pose found with no bond past the usual limit.", "rev-vdW-DF2": -0.42, "r²SCAN+rVV10": -0.46, "optB88-vdW": -0.33, "RPBE": -0.16}, {"member": "tetragonal WSi₂(112)", "rev-vdW-DF2": -0.16, "r²SCAN+rVV10": -0.27, "optB88-vdW": -0.19, "RPBE": -0.36}], "agreement": {"margin": 0.05, "all methods but RPBE": {"on_each_member's_sign": {"agree": 2, "disagree": 0}, "on_each_pair's_order": {"agree": 1, "disagree": 0}}, "all methods": {"on_each_member's_sign": {"agree": 2, "disagree": 0}, "on_each_pair's_order": {"agree": 0, "disagree": 1}}, "r²SCAN+rVV10 against rev-vdW-DF2": {"on_each_member's_sign": {"agree": 2, "disagree": 0}, "on_each_pair's_order": {"agree": 1, "disagree": 0}, "mean_difference": -0.075, "mean_absolute_difference_as_percent_of_the_mean_size": 25.9, "mean_absolute_difference_in_changes_between_members_as_percent_of_their_mean_size": 26.9}, "optB88-vdW against rev-vdW-DF2": {"on_each_member's_sign": {"agree": 2, "disagree": 0}, "on_each_pair's_order": {"agree": 1, "disagree": 0}, "mean_difference": 0.03, "mean_absolute_difference_as_percent_of_the_mean_size": 20.7, "mean_absolute_difference_in_changes_between_members_as_percent_of_their_mean_size": 46.2}, "RPBE against rev-vdW-DF2": {"on_each_member's_sign": {"agree": 2, "disagree": 0}, "on_each_pair's_order": {"agree": 0, "disagree": 1}, "mean_difference": 0.03, "mean_absolute_difference_as_percent_of_the_mean_size": 79.3, "mean_absolute_difference_in_changes_between_members_as_percent_of_their_mean_size": 176.9}}}, {"quantity": "the barrier, as the rise from the reactants to the highest of them, the top and the products, in eV", "methods_and_checks": ["Plane-wave PAW DFT. rev-vdW-DF2 made the structures and vibrations, from starts that learned potentials proposed, and r²SCAN+rVV10, optB88-vdW and RPBE are single points on those structures. optB88-vdW is close kin to rev-vdW-DF2, so their agreement shows little, and RPBE has no dispersion, so it binds large fragments too weakly. A star marks what is adsorbed. Each fragment is alone in its cell on a clean face, where a film that grows is crowded and rough. Energies are electronic, with no zero-point energy unless they say so. Against 15 barriers of small molecules on Ru, Rh, Ir and NiAl, derived from measurements (three are those of functionals that match molecular beams, one of them RPBE), the mean absolute error was 0.41 eV (46% of the mean size) in rev-vdW-DF2, 0.50 (55%) in r²SCAN+rVV10, 0.35 (39%) in optB88-vdW and 0.16 (18%) in RPBE. On average rev-vdW-DF2 put the 7 from the gas 0.56 eV (77%) too low, the 5 splittings on the surface 0.29 eV (31%) too low and the 3 recombinations 0.28 eV (22%) too high. In rev-vdW-DF2, 29 differences between them of over 0.2 eV (0.87 on average) were 58% off, and 86% had the right sign. So rev-vdW-DF2 missed our pass mark (0.2 eV and 25%, with differences under 50% off and 85% right in sign). RPBE met it. Trends between faces are barely tested. No measured case had a halogen, a precursor or a large ligand, or was on Mo or a silicide. In all 26 whole reactions that were checked against tabulated enthalpies (of metal halides, carbonyls and RuO₄), all four methods put the way from the gaseous precursor to the film too far uphill, by a mean 1.6 to 1.9 eV a molecule (47% to 57% of the mean size). Their spread doesn't show this error, and how it's shared among the steps is unknown."], "members": [{"member": "W(110)", "note": "The W–I distance is already 3.57 Å in the minimum before this saddle, as such a bond is stretched in the reactant too. WI3* is 0.40 eV higher in rev-vdW-DF2 in the lowest pose found with no bond past the usual limit. WI2* is 0.16 eV higher in rev-vdW-DF2 in the lowest pose found with no bond past the usual limit.", "rev-vdW-DF2": 0.25, "r²SCAN+rVV10": 0.3, "optB88-vdW": 0.23, "RPBE": 0.27}, {"member": "tetragonal WSi₂(112)", "rev-vdW-DF2": 0.06, "r²SCAN+rVV10": 0.03, "optB88-vdW": 0.05, "RPBE": 0.0}], "agreement": {"margin": 0.05, "all methods but RPBE": {"on_each_member's_sign": {"agree": 1, "disagree": 0, "too_close_to_tell": 1}, "on_each_pair's_order": {"agree": 1, "disagree": 0}}, "all methods": {"on_each_member's_sign": {"agree": 1, "disagree": 0, "too_close_to_tell": 1}, "on_each_pair's_order": {"agree": 1, "disagree": 0}}, "r²SCAN+rVV10 against rev-vdW-DF2": {"on_each_member's_sign": {"agree": 1, "disagree": 0, "too_close_to_tell": 1}, "on_each_pair's_order": {"agree": 1, "disagree": 0}, "mean_difference": 0.01, "mean_absolute_difference_as_percent_of_the_mean_size": 25.8, "mean_absolute_difference_in_changes_between_members_as_percent_of_their_mean_size": 42.1}, "optB88-vdW against rev-vdW-DF2": {"on_each_member's_sign": {"agree": 1, "disagree": 0, "too_close_to_tell": 1}, "on_each_pair's_order": {"agree": 1, "disagree": 0}, "mean_difference": -0.015, "mean_absolute_difference_as_percent_of_the_mean_size": 9.7, "mean_absolute_difference_in_changes_between_members_as_percent_of_their_mean_size": 5.3}, "RPBE against rev-vdW-DF2": {"on_each_member's_sign": {"agree": 1, "disagree": 0, "too_close_to_tell": 1}, "on_each_pair's_order": {"agree": 1, "disagree": 0}, "mean_difference": -0.02, "mean_absolute_difference_as_percent_of_the_mean_size": 25.8, "mean_absolute_difference_in_changes_between_members_as_percent_of_their_mean_size": 42.1}}}]}